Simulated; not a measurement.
{"formula": "HfTaFe2", "space_group": "Fm-3m", "property": "orbital make-up of the electronic states", "method": {"name": "r²SCAN, with Löwdin's projections of the states", "program": "our DFT code", "known_error": "In our tests on 61 crystals, our DFT code and VASP agreed within 0.05 eV on a centre and 1 point on a share nine times in ten, but another choice of orbitals often changes a share by 10 to 60% of itself, and typically moves a centre by 0.1 eV, or by 0.3 for an early metal's d and 0.7 for a metal's p."}, "notes": ["Our DFT code projects the states on free atoms' orbitals, made orthogonal by Löwdin's method, and our own script averages over energy, so counts and shares are approximate.", "A shell's centre is the mean energy of the middle 80% of its filled states, over all its element's atoms, and its marks are the means around their 10% and 90% points. Its count includes its share of the bonds, so a formally empty shell has one too.", "Energies are from the Fermi level, and states are counted down to −12 eV, or −17 for Hf 5d and Ta 5d. A shell may have gaps between its marks, so its centre is a mean and needn't be a level. Weight in a distant band can pull a mark far out, and the centre too.", "Densities of states are of both spins, and are converged to about 5%, except beside narrow peaks and in dips. Those at the Fermi level are averaged over about 0.1 eV, so beside a steep edge they take in its tail.", "The rest of the states lies in shells that aren't named, such as most elements' outer s, or in no orbital, as between the atoms. Most metals' empty p shells aren't projected on, so their neighbours' counts and shares take in part of that weight.", "These states are calculated without spin–orbit coupling, which would split Hf 5d and Ta 5d.", "The remaining notes are on the crystal's structure and ground state.", "r²SCAN puts the magnetic metals Cr, Fe and Co too low in energy beside many of their compounds, so one that has been made can seem unstable, most of all where that element is among its competing phases.", "r²SCAN can give a metal moments that are too large, or that the real one lacks, and can choose the wrong order."], "caution": "The crystal's structure or ground state is in some doubt; see the notes after the results.", "structure": {"cell": {"a": 6.197}, "sites": [["Hf", "4a", 0, 0, 0], ["Ta", "4b", 0.5, 0.5, 0.5], ["Fe", "8c", 0.25, 0.25, 0.25]], "relaxed_in": "r²SCAN", "starting_structure": "a calculated one from the Alexandria database"}, "values": {"filled_shells": {"Hf 5d": {"electrons_per_atom": 3.2, "centre_eV": -2.75, "lower_mark_eV": -4.7, "upper_mark_eV": -1.0}, "Ta 5d": {"electrons_per_atom": 4.0, "centre_eV": -2.67, "lower_mark_eV": -4.4, "upper_mark_eV": -1.0}, "Fe 3d": {"electrons_per_atom": 6.9, "centre_eV": -2.05, "lower_mark_eV": -3.7, "upper_mark_eV": -0.9}}, "states_at_the_fermi_level_per_eV_per_atom": 0.58, "mean_states_per_eV_per_atom_in_ranges_from_the_fermi_level": {"−1.5 to 0 eV": 1.01, "−0.3 to 0 eV": 0.45, "0 to 0.3 eV": 0.78, "0 to 1.5 eV": 0.74}, "shares_at_the_fermi_level_percent": {"Fe 3d": 41, "Ta 5d": 23, "Hf 5d": 19, "the rest": 17}, "states_at_the_fermi_level_per_eV_per_atom_of_its_element": {"Hf 5d": 0.45, "Ta 5d": 0.54, "Fe 3d": 0.47}}, "ground_state": {"method": "r²SCAN", "program": "our DFT code", "energy_above_hull_meV_per_atom": 114, "magnetic_order": "antiferromagnetic"}, "notes_on_the_results": {"notes": ["Within 1.5 eV of the Fermi level the density of states, per eV and atom and averaged over about 0.1 eV, is highest (2.00) at the lower end of that range. Within 1.5 eV of the Fermi level it is lowest (0.39) at −0.30 eV.", "The remaining notes are on the crystal's structure and ground state.", "In its magnetic order, a distortion strains the crystal by up to 1.5%, which is averaged out in the structure that is given."]}, "run_times": {"this_property": ["Our DFT code, r²SCAN single point with density of states (8 atoms, 384 k-points, 2,475-point k-mesh for the density of states, spin-polarised): 34 s on 16 vCPUs (AMD EPYC)."]}}